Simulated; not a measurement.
{"material": "amorphous Hf₀.₆Sm₀.₄O₁.₈ on GaN", "family": "amorphous insulators on GaN and silicon carbide", "design": {"channel": "GaN", "host": "Hf", "guest": "Sm", "share": 0.4, "nitrogen": 0}, "what": "one cell of amorphous Hf₀.₆Sm₀.₄O₁.₈", "formula": "Hf21Sm14O63", "method": "Quenched from the melt with the learned potential PET-MAD, which also gave the vibrations, and relaxed with its cell in r²SCAN (our DFT code). The gap with vibrations is from one snapshot, so its difference from the gap at rest is noisy. A gap is at Γ. It passes over one filled level for every 20 anions, and up to as many empty ones that are spread over fewer than ten atoms. The optical permittivity is from r²SCAN in VASP.", "check_against_measurements": {"summary": "Barriers for holes were compared with 18 photoemission values from three groups, mostly of simple oxides on GaN. A change of insulator within one group's values was 0.63 eV off, against 1.03 eV for predicting no change, but among the metal oxides alone it was hardly better than predicting no change. Barriers for electrons failed the same check (1.6 eV off, no better than no change), and oxynitrides, the interface's own dipole and the other properties are unchecked.", "properties": {"barrier for holes": {"bar": "missed, with an error in a change of 0.63 eV, where 0.5 was allowed and predicting no change gives 1.03", "least_change_taken_as_resolved": "0.65 eV"}}, "failed": {"barrier for electrons": "an error in a change of 1.63 eV, against a bar of 0.50 and 1.60 for predicting no change"}}, "caveats": ["The learned potential treated Sm as Y. DFT has Sm with its 4f shell in the core, so the edges leave out any 4f levels.", "The hybrid's gaps of these glasses can miss those of real films by about 2 eV either way. Silica's is 9.9 eV against a measured 8.9 (Afanas'ev and Stesmans, 2000), and MgO's barriers on GaN are 2.3 eV for holes and 0.1 for electrons, against a measured 1.2 and 2.8 (Supardan and colleagues, 2019)."], "caution": "Some of these results are doubtful; see the notes after them.", "quench_ps": 13.8, "partly_crystallised": false, "density_g_cm3": 8.457, "optical_permittivity_zz": 4.114, "gap_ev": {"r2scan": 4.352, "hse06": 5.388, "dielectric_dependent_pbe0": 6.08, "dielectric_dependent_pbe0_with_vibrations": 6.049}, "cations": {"Hf": {"anions_around": 6.19, "median_bond_angstrom": 2.096}, "Sm": {"anions_around": 7.143, "median_bond_angstrom": 2.397}}, "largest_force_left_ev_angstrom": 0.071, "structure_from_learned_potential": {"lattice_angstrom": [[10.961, 0.0, 0.0], [0.0, 10.961, 0.0], [0.0, 0.0, 10.961]], "sites_fractional": [["O", 0.7005, 0.4299, 0.0412], ["O", 0.0349, 0.5122, 0.9344], ["O", 0.9692, 0.0402, 0.1706], ["O", 0.7332, 0.4107, 0.2864], ["Hf", 0.0839, 0.7024, 0.6405], ["Sm", 0.7423, 0.2592, 0.1464], ["O", 0.3138, 0.2317, 0.951], ["Hf", 0.2378, 0.0679, 0.9735], ["Hf", 0.8542, 0.4533, 0.9172], ["O", 0.6491, 0.944, 0.7437], ["O", 0.4277, 0.2487, 0.3263], ["Hf", 0.3267, 0.2121, 0.7444], ["O", 0.2057, 0.5286, 0.3203], ["O", 0.933, 0.2599, 0.2919], ["O", 0.9798, 0.7814, 0.1733], ["Hf", 0.7639, 0.0616, 0.6375], ["O", 0.9078, 0.0373, 0.7491], ["O", 0.9139, 0.6852, 0.7007], ["Hf", 0.9009, 0.178, 0.8842], ["Sm", 0.3664, 0.5772, 0.1822], ["O", 0.698, 0.7921, 0.1777], ["O", 0.2206, 0.3637, 0.7736], ["Sm", 0.2956, 0.7648, 0.9448], ["O", 0.7665, 0.9277, 0.5147], ["Sm", 0.7542, 0.5801, 0.1895], ["Hf", 0.5656, 0.7865, 0.0485], ["Sm", 0.7376, 0.7558, 0.7953], ["O", 0.2197, 0.7941, 0.3191], ["Hf", 0.0747, 0.3767, 0.2867], ["O", 0.4289, 0.4063, 0.0885], ["O", 0.2701, 0.0197, 0.8009], ["O", 0.1609, 0.5423, 0.625], ["O", 0.9255, 0.8482, 0.9405], ["Hf", 0.1925, 0.0247, 0.5299], ["Hf", 0.3912, 0.8671, 0.3246], ["Sm", 0.0636, 0.3459, 0.6254], ["Sm", 0.8357, 0.5972, 0.5367], ["O", 0.9694, 0.5278, 0.2394], ["Hf", 0.7751, 0.3177, 0.4352], ["O", 0.6722, 0.4421, 0.5328], ["O", 0.7871, 0.0903, 0.014], ["Sm", 0.4432, 0.9178, 0.7321], ["Sm", 0.2074, 0.4131, 0.9752], ["Hf", 0.5516, 0.5001, 0.9509], ["Hf", 0.0826, 0.6663, 0.2922], ["O", 0.1703, 0.1664, 0.6383], ["O", 0.058, 0.0165, 0.4063], ["O", 0.8015, 0.9477, 0.2816], ["O", 0.071, 0.1166, 0.9218], ["O", 0.1174, 0.7325, 0.8383], ["O", 0.1658, 0.9019, 0.0154], ["O", 0.8752, 0.1687, 0.5241], ["O", 0.5418, 0.9823, 0.3501], ["O", 0.4093, 0.2676, 0.5837], ["O", 0.6357, 0.1808, 0.5526], ["Sm", 0.1386, 0.9614, 0.2238], ["Hf", 0.6156, 0.0629, 0.9165], ["O", 0.3459, 0.748, 0.7494], ["O", 0.7223, 0.1713, 0.3272], ["Sm", 0.3363, 0.4061, 0.4424], ["O", 0.8391, 0.6266, 0.9972], ["O", 0.4087, 0.7941, 0.1562], ["O", 0.5757, 0.683, 0.8933], ["O", 0.0127, 0.6874, 0.4654], ["O", 0.9186, 0.4205, 0.5014], ["O", 0.2954, 0.0168, 0.3722], ["O", 0.4652, 0.5255, 0.3447], ["O", 0.5582, 0.6096, 0.1112], ["O", 0.9256, 0.3307, 0.7814], ["O", 0.1957, 0.3281, 0.1597], ["O", 0.3851, 0.0249, 0.5753], ["O", 0.8967, 0.3064, 0.0183], ["O", 0.1298, 0.8823, 0.6247], ["O", 0.7, 0.4753, 0.8137], ["O", 0.5552, 0.1679, 0.0667], ["O", 0.724, 0.6656, 0.3824], ["Hf", 0.8962, 0.087, 0.3503], ["Hf", 0.8439, 0.9161, 0.0988], ["O", 0.489, 0.1327, 0.7954], ["O", 0.4581, 0.9186, 0.9442], ["O", 0.6938, 0.8938, 0.9712], ["O", 0.5015, 0.768, 0.4279], ["Hf", 0.0185, 0.689, 0.998], ["O", 0.1535, 0.3212, 0.4399], ["Hf", 0.682, 0.8507, 0.3751], ["Hf", 0.4844, 0.1303, 0.4557], ["Sm", 0.3309, 0.546, 0.7408], ["Hf", 0.561, 0.5972, 0.4866], ["O", 0.4646, 0.3995, 0.8171], ["O", 0.6644, 0.6826, 0.622], ["O", 0.3474, 0.5708, 0.9478], ["O", 0.2946, 0.0774, 0.1461], ["Hf", 0.3986, 0.2356, 0.14], ["O", 0.7214, 0.1804, 0.8005], ["O", 0.1738, 0.648, 0.0997], ["Sm", 0.604, 0.3307, 0.6998], ["Sm", 0.0611, 0.9339, 0.8161], ["O", 0.4318, 0.5203, 0.5816]]}, "structure_after_r2scan": {"lattice_angstrom": [[11.038, 0.094, 0.017], [0.094, 11.201, -0.184], [0.017, -0.184, 10.901]], "sites_fractional": [["O", 0.7127, 0.4463, 0.0334], ["O", 0.0332, 0.5128, 0.9362], ["O", 0.9684, 0.0421, 0.1591], ["O", 0.7303, 0.4207, 0.2743], ["Hf", 0.109, 0.6953, 0.6525], ["Sm", 0.6877, 0.2709, 0.1312], ["O", 0.3044, 0.2204, 0.9504], ["Hf", 0.3425, 0.0431, 0.9721], ["Hf", 0.8529, 0.4607, 0.9084], ["O", 0.649, 0.943, 0.7428], ["O", 0.4228, 0.2525, 0.3279], ["Hf", 0.314, 0.1816, 0.7381], ["O", 0.2008, 0.5413, 0.3274], ["O", 0.9493, 0.2706, 0.2838], ["O", 0.9692, 0.7846, 0.1754], ["Hf", 0.76, 0.0621, 0.627], ["O", 0.8973, 0.0381, 0.7469], ["O", 0.9334, 0.6762, 0.7053], ["Hf", 0.8816, 0.1809, 0.8776], ["Sm", 0.3607, 0.5601, 0.1736], ["O", 0.7022, 0.8004, 0.182], ["O", 0.2084, 0.3364, 0.7712], ["Sm", 0.2969, 0.7535, 0.9421], ["O", 0.7725, 0.9154, 0.5225], ["Sm", 0.763, 0.5925, 0.1882], ["Hf", 0.5657, 0.7856, 0.0572], ["Sm", 0.7543, 0.76, 0.807], ["O", 0.2141, 0.8084, 0.339], ["Hf", 0.0719, 0.3981, 0.3035], ["O", 0.4825, 0.3879, 0.1013], ["O", 0.2689, 0.0106, 0.8006], ["O", 0.1698, 0.527, 0.6191], ["O", 0.9328, 0.854, 0.9488], ["Hf", 0.1834, 0.0064, 0.5219], ["Hf", 0.39, 0.8524, 0.348], ["Sm", 0.0587, 0.3309, 0.6177], ["Sm", 0.8478, 0.6104, 0.5315], ["O", 0.9709, 0.5454, 0.2418], ["Hf", 0.7903, 0.3348, 0.4133], ["O", 0.689, 0.4497, 0.5227], ["O", 0.7739, 0.1022, 0.0095], ["Sm", 0.4464, 0.8838, 0.7027], ["Sm", 0.1202, 0.3245, 0.9669], ["Hf", 0.561, 0.5074, 0.9477], ["Hf", 0.0852, 0.6811, 0.2958], ["O", 0.1547, 0.1448, 0.6322], ["O", 0.0574, 0.0287, 0.3965], ["O", 0.804, 0.9614, 0.2874], ["O", 0.0541, 0.1421, 0.9083], ["O", 0.1151, 0.7332, 0.8487], ["O", 0.2013, 0.9258, 0.0057], ["O", 0.8642, 0.1794, 0.5169], ["O", 0.5395, 0.9685, 0.3643], ["O", 0.3989, 0.2614, 0.5897], ["O", 0.6152, 0.1545, 0.5483], ["Sm", 0.1521, 0.9679, 0.2048], ["Hf", 0.6202, 0.0532, 0.9022], ["O", 0.3202, 0.7207, 0.7329], ["O", 0.7326, 0.1894, 0.3098], ["Sm", 0.3364, 0.4194, 0.4537], ["O", 0.8374, 0.6386, 0.9833], ["O", 0.4134, 0.7985, 0.1724], ["O", 0.5791, 0.6875, 0.8967], ["O", 0.0286, 0.693, 0.4732], ["O", 0.9404, 0.431, 0.4681], ["O", 0.3066, 0.0142, 0.3727], ["O", 0.4558, 0.5545, 0.3596], ["O", 0.5617, 0.6161, 0.1155], ["O", 0.9153, 0.3318, 0.7751], ["O", 0.2126, 0.3549, 0.1629], ["O", 0.3695, 0.0291, 0.5857], ["O", 0.8981, 0.3153, 0.0099], ["O", 0.1332, 0.8747, 0.6253], ["O", 0.7009, 0.4834, 0.806], ["O", 0.5187, 0.1343, 0.0532], ["O", 0.7086, 0.6788, 0.3874], ["Hf", 0.9044, 0.1037, 0.3313], ["Hf", 0.8432, 0.9182, 0.1015], ["O", 0.4679, 0.1024, 0.8116], ["O", 0.4572, 0.8972, 0.9376], ["O", 0.6926, 0.8956, 0.9789], ["O", 0.4736, 0.778, 0.4921], ["Hf", 0.0168, 0.6886, 0.9994], ["O", 0.162, 0.3203, 0.4346], ["Hf", 0.6894, 0.8627, 0.3734], ["Hf", 0.4612, 0.1268, 0.4551], ["Sm", 0.3249, 0.5078, 0.7618], ["Hf", 0.5614, 0.6098, 0.504], ["O", 0.478, 0.3888, 0.8315], ["O", 0.6713, 0.6862, 0.6327], ["O", 0.3695, 0.5663, 0.9614], ["O", 0.295, 0.0918, 0.1473], ["Hf", 0.3745, 0.2531, 0.1418], ["O", 0.7054, 0.1792, 0.79], ["O", 0.1733, 0.6742, 0.107], ["Sm", 0.6006, 0.3394, 0.6806], ["Sm", 0.0727, 0.9534, 0.8259], ["O", 0.4591, 0.5036, 0.6048]]}, "notes_on_the_results": {"known_limit": "Against 12 measured cases on GaN and SiC, ten of this method's conduction edges were within about 0.8 eV, as often high as low. MgO's was about 3 eV too low, and that of an oxide of Al and Ti 1.5 eV too high. So a change in the barrier for electrons between insulators was no better than predicting none. Where our DFT code holds a lanthanide's 4f shell in the core, it uses pslibrary's PAW files with an added f projector. That projector was set by agreement with VASP, so a repeat in VASP isn't wholly independent. "}, "run_times": ["r²SCAN and HSE06 on the channel's crystal in our DFT code (4 atoms): 11 s on 16 vCPUs (Intel Xeon).", "melt, quench and vibrations of the glass with PET-MAD, 6 runs (98 atoms): 1,818 to 1,900 s each on 4 vCPUs (AMD EPYC).", "r²SCAN relaxation of the glass in our DFT code, 6 runs (98 atoms): 141 to 737 s each on 16 vCPUs (AMD EPYC, Intel Xeon).", "levels of the glass in our DFT code, once with HSE06 and twice with dielectric-dependent PBE0, 6 runs (98 atoms): 332 to 904 s each on 16 vCPUs (AMD EPYC, Intel Xeon).", "melt and quench of the insulator on the channel with PET-MAD, 10 runs (275 atoms): 1,096 to 1,987 s each on 16 vCPUs (AMD EPYC).", "r²SCAN relaxation of the stack in our DFT code, 10 runs (365 atoms): 482 to 987 s each on 16 vCPUs (AMD EPYC, Intel Xeon)."]}